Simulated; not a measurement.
{"material": "amorphous SiO₂/largely crystalline HfO₂ with an oxide layer of Dy, at 10.9×10¹⁴ cations/cm²", "family": "thinner and thicker dipole layers between amorphous silica and largely crystalline hafnia", "design": {"dopant": "Dy", "codopant": null, "share": 50, "cations": 12}, "added_cations_1e14_per_cm2": {"Dy": 10.88}, "method": "Learned potentials made this structure. NEP89 quenched the two films, and PET-MAD relaxed them, and then, with every mass set to 25 u, melted the middle of the stack at 5000 K, held it at 3200 K for 4.5 ps, cooled it to 1400 K in 9 ps and then to 100 K, and relaxed it. r²SCAN in our DFT code at 500 eV (PAW, Γ point, dipole correction) then relaxed it for up to 12 steps, towards 0.12 eV/Å. Atoms tagged 0 stayed where the potentials put them, and those tagged 2 moved as one body. The undoped stacks' and crystalline oxides' values were calculated beforehand in our DFT code, with the same PAW files. A threshold shift is the vacuum step of a blank, which is the same stack with a layer of HfO₂, less this stack's. The learned potential is poor for open 4f shells, so it melted Y in place of Dy, and only the DFT relaxation tells the two apart. There Dy is trivalent, with its 4f electrons held in the core, so their levels are left out of the gap. The blank's layer has as many cations as this one. What HSE06 adds to the blank is taken from a blank with eight. No cell was tested for whether bonds still join the silica to the hafnia.", "check_against_measurements": "At this dose the method failed its check. With La, Al and Y, mean shifts from the blank were 0.37 V off, where predicting no shift gives 0.29, though the three came out in the measured order. From the stack with no layer, which wasn't the check's zero, they were 0.20 V off. The measured values were interpolated or scaled from other doses, and the other elements and quantities are unchecked at this one. Measured with Dy alone, in other stacks: about −0.25 V from a 1 nm cap, of which an unknown share reached the interface (Van Elshocht et al., Journal of Vacuum Science and Technology B 27, 209, 2009).", "limits": "There is no silicon channel, gate metal or fixed charge, and the layer was put at the interface by hand. The potentials have no explicit long-range electrostatics. PET-MAD's energies favour large dipoles more than r²SCAN's do, so it probably exaggerates differences between layers. The slab's free faces can set its gap. The melt's height is fixed by an assumed volume for each oxide, which the added thickness mostly repeats.", "note": "This is one small glass. Its step scatters from glass to glass by 0.6 to 1.2 V, depending on the layer, so only the mean of many is a prediction. A state's shares are as our DFT code divides it among the atoms, and another division would give other shares.", "caution": "Some of these results are doubtful; see the notes after them.", "zero_of_the_shifts": "The blank only adds HfO₂ to HfO₂, which should shift nothing, yet its vacuum step lies 0.41 ± 0.05 V from that of the stack with no layer, for an unknown cause. So the zero of these shifts is unsure by about that much, and those from the blank were mostly more negative than the measured ones.", "threshold_shift_of_all_cells_V": {"mean": -0.648, "standard_error": 0.07, "cells": 127, "mean_from_the_stack_with_no_layer": -0.243}, "r2SCAN": {"vacuum_step_hafnia_less_silica_eV": -0.532, "slab_gap_eV": 3.8, "highest_filled_state_shares": {"O": 0.95, "Si": 0.01, "Hf": 0.02, "Dy": 0.03}, "lowest_empty_state_shares": {"O": 0.62, "Si": 0.19, "Hf": 0.02, "Dy": 0.17}, "threshold_shift_V": -0.212, "largest_force_left_eV_per_angstrom": 0.086, "dopants": {"Dy": {"effective_coordination_number": 5.45, "oxygen_bond_angstrom": 2.262, "share_of_its_oxygens_on_Si": 0.45, "share_of_its_oxygens_on_Hf": 0.52}}, "Si_O_Si_bridges": 39, "oxygens_on_one_Si": 18, "O_O_bonds": 0}, "structure_from_the_learned_potentials": {"cell_angstrom": [10.5, 10.5, 30.0], "elements": "O O O Si O Si O Si O O O Si Si O Si O Si O O Si O O O Si Si O O O Si Si O Si O Si O Si O Si O Si O O Si O Si O O O O Si O O O O O O O O O O Si O Si O Si O O O O O Si O Hf Hf O Hf O O O O O O Hf O Hf Hf O Hf O Hf O O O O O Hf Hf Hf O O Hf O Hf O O O O Hf Hf O O O Hf O O O Hf O O Hf O O O Hf O O O O O O Hf O Hf O O O Hf O O Hf O O Hf O O O Dy O O Dy Dy O Dy O O Dy O O O O Dy O Dy O Dy Dy Dy O O O O Dy O Dy", "tags": "111010011010001111101001000000111001010101100100101101010011110010001110222112122122121111221112111212121121212122121122212221212111212212121221111111111111111111111111111111", "positions_angstrom": [[2.655, 6.032, 9.869], [7.405, 6.722, 15.288], [4.374, 0.281, 9.659], [3.048, 6.274, 8.312], [6.225, 6.265, 9.87], [3.704, 4.766, 5.847], [3.866, 1.414, 7.357], [4.697, 9.488, 10.732], [9.752, 3.282, 13.706], [5.513, 8.206, 5.232], [6.031, 9.113, 15.351], [8.765, 9.824, 6.165], [5.03, 0.634, 8.174], [2.208, 0.648, 5.408], [2.835, 2.56, 15.107], [5.095, 10.264, 12.089], [5.668, 7.418, 8.871], [8.744, 7.024, 10.53], [8.988, 1.25, 9.373], [8.962, 6.721, 6.356], [2.235, 6.414, 12.486], [8.94, 5.704, 7.636], [10.147, 10.12, 5.32], [2.323, 7.123, 11.042], [7.987, 1.631, 8.151], [7.657, 6.452, 5.385], [0.04, 3.918, 8.793], [5.44, 9.821, 7.282], [5.764, 9.775, 5.675], [8.961, 4.293, 8.432], [3.477, 1.123, 15.398], [9.838, 8.258, 10.651], [0.907, 1.292, 9.141], [3.611, 1.467, 5.757], [2.461, 5.691, 5.244], [7.615, 5.831, 10.573], [8.666, 0.412, 7.354], [5.778, 4.626, 12.726], [1.766, 6.825, 7.49], [10.341, 0.161, 8.68], [6.324, 6.992, 7.429], [8.135, 4.507, 9.79], [6.215, 7.606, 15.948], [6.371, 1.542, 8.224], [6.106, 6.777, 5.824], [10.449, 0.714, 13.202], [8.414, 3.063, 7.502], [5.112, 5.533, 5.421], [3.462, 8.396, 11.107], [1.471, 6.856, 5.882], [5.869, 8.736, 9.843], [9.851, 9.293, 9.389], [4.819, 0.511, 5.08], [1.871, 2.439, 19.22], [8.879, 8.308, 6.761], [7.291, 5.3, 12.092], [3.632, 4.993, 7.467], [3.628, 3.132, 5.434], [0.851, 7.72, 10.709], [2.748, 2.879, 13.464], [9.938, 9.649, 13.431], [2.688, 8.718, 15.434], [1.202, 9.896, 5.827], [1.726, 8.403, 5.347], [9.592, 2.024, 12.614], [1.096, 9.805, 7.431], [4.09, 7.516, 8.51], [7.354, 10.024, 5.348], [10.297, 2.648, 11.27], [2.167, 3.12, 10.374], [0.678, 2.782, 9.882], [10.402, 6.494, 5.614], [4.213, 9.428, 24.486], [9.47, 9.423, 24.498], [5.36, 0.675, 24.92], [0.557, 7.568, 19.062], [1.785, 4.173, 21.28], [0.433, 2.423, 23.101], [9.619, 0.956, 20.497], [5.685, 5.927, 23.101], [5.356, 4.178, 24.915], [2.174, 5.29, 18.991], [4.209, 5.925, 24.485], [8.216, 2.424, 22.915], [5.989, 0.585, 19.309], [1.551, 0.675, 23.383], [7.088, 4.242, 21.302], [0.967, 7.551, 15.72], [7.615, 1.244, 15.659], [8.601, 5.905, 20.853], [0.436, 9.425, 23.103], [8.211, 5.927, 22.914], [4.428, 0.982, 20.498], [9.614, 7.602, 20.886], [4.309, 4.021, 20.647], [1.545, 7.674, 23.379], [5.924, 4.329, 19.511], [3.018, 2.354, 20.843], [7.125, 7.758, 21.189], [2.919, 0.68, 24.859], [0.513, 0.799, 18.878], [0.113, 7.67, 24.913], [3.237, 5.933, 20.675], [5.355, 7.676, 24.916], [6.943, 2.494, 19.339], [7.16, 0.649, 21.267], [8.174, 0.676, 24.876], [5.904, 7.692, 19.56], [4.21, 2.425, 24.488], [4.414, 7.623, 20.987], [2.958, 5.922, 22.896], [9.964, 5.81, 18.993], [1.547, 4.173, 23.381], [2.964, 9.436, 22.898], [10.042, 2.797, 18.359], [5.691, 9.428, 23.106], [8.314, 2.425, 20.845], [7.304, 5.897, 19.286], [2.916, 4.176, 24.854], [9.467, 2.421, 24.498], [0.43, 5.922, 23.098], [4.79, 6.878, 15.968], [8.17, 7.676, 24.871], [6.801, 4.176, 23.397], [0.112, 4.172, 24.916], [5.549, 4.265, 17.607], [2.963, 2.423, 22.897], [0.496, 8.674, 14.094], [2.916, 7.677, 24.848], [1.824, 0.712, 21.278], [8.71, 9.492, 20.759], [2.329, 6.04, 15.199], [9.465, 5.921, 24.497], [10.055, 0.457, 17.127], [8.169, 4.174, 24.871], [8.219, 9.433, 22.915], [0.63, 4.074, 19.492], [0.117, 0.672, 24.918], [10.32, 9.401, 19.407], [6.805, 0.676, 23.4], [4.849, 9.308, 18.963], [5.69, 2.426, 23.107], [6.8, 7.676, 23.398], [1.827, 7.515, 20.724], [9.6, 4.075, 20.886], [2.226, 10.26, 18.551], [6.0, 2.83, 16.125], [8.622, 9.615, 14.39], [8.202, 4.093, 16.235], [8.307, 5.015, 14.211], [1.268, 4.683, 13.859], [5.407, 1.044, 17.508], [9.667, 2.415, 16.135], [5.153, 3.605, 11.662], [4.685, 6.094, 19.113], [3.684, 7.373, 14.003], [9.795, 7.867, 17.06], [9.44, 9.084, 11.972], [10.234, 5.9, 14.948], [6.365, 3.84, 14.041], [3.166, 9.497, 20.556], [6.816, 7.745, 17.483], [8.443, 6.06, 17.256], [1.857, 7.409, 17.589], [3.668, 10.032, 16.868], [3.63, 2.222, 11.571], [6.884, 0.234, 13.764], [3.835, 3.654, 15.79], [8.073, 1.521, 12.545], [4.985, 5.945, 13.107], [7.526, 9.655, 19.118], [3.546, 5.459, 17.097], [1.314, 2.985, 15.581], [8.347, 9.69, 16.704]]}, "structure_after_r2SCAN": {"cell_angstrom": [10.5, 10.5, 30.0], "elements": "O O O Si O Si O Si O O O Si Si O Si O Si O O Si O O O Si Si O O O Si Si O Si O Si O Si O Si O Si O O Si O Si O O O O Si O O O O O O O O O O Si O Si O Si O O O O O Si O Hf Hf O Hf O O O O O O Hf O Hf Hf O Hf O Hf O O O O O Hf Hf Hf O O Hf O Hf O O O O Hf Hf O O O Hf O O O Hf O O Hf O O O Hf O O O O O O Hf O Hf O O O Hf O O Hf O O Hf O O O Dy O O Dy Dy O Dy O O Dy O O O O Dy O Dy O Dy Dy Dy O O O O Dy O Dy", "tags": "111010011010001111101001000000111001010101100100101101010011110010001110222112122122121111221112111212121121212122121122212221212111212212121221111111111111111111111111111111", "positions_angstrom": [[2.649, 6.065, 9.866], [7.629, 6.966, 14.832], [4.366, 0.295, 9.637], [3.048, 6.274, 8.312], [6.238, 6.307, 9.851], [3.704, 4.766, 5.847], [3.866, 1.414, 7.357], [4.771, 9.544, 10.699], [9.976, 3.397, 13.597], [5.513, 8.206, 5.232], [6.075, 9.332, 14.885], [8.765, 9.824, 6.165], [5.03, 0.634, 8.174], [2.208, 0.648, 5.408], [3.081, 2.744, 14.926], [5.215, 10.33, 12.02], [5.67, 7.444, 8.852], [8.814, 7.034, 10.433], [8.999, 1.265, 9.364], [8.962, 6.721, 6.356], [2.29, 6.57, 12.428], [8.94, 5.704, 7.636], [10.147, 10.12, 5.32], [2.35, 7.226, 10.978], [7.987, 1.631, 8.151], [7.657, 6.452, 5.385], [0.04, 3.918, 8.793], [5.44, 9.821, 7.282], [5.764, 9.775, 5.675], [8.961, 4.293, 8.432], [3.593, 1.244, 15.067], [9.863, 8.306, 10.542], [0.922, 1.306, 9.073], [3.611, 1.467, 5.757], [2.461, 5.691, 5.244], [7.654, 5.881, 10.491], [8.666, 0.412, 7.354], [5.913, 4.553, 12.575], [1.766, 6.825, 7.49], [10.328, 0.196, 8.647], [6.324, 6.992, 7.429], [8.119, 4.513, 9.764], [6.502, 7.902, 15.535], [6.371, 1.542, 8.224], [6.106, 6.777, 5.824], [10.608, 0.804, 12.987], [8.414, 3.063, 7.502], [5.112, 5.533, 5.421], [3.551, 8.444, 11.088], [1.471, 6.856, 5.882], [5.907, 8.78, 9.783], [9.816, 9.302, 9.272], [4.819, 0.511, 5.08], [2.269, 2.916, 18.707], [8.879, 8.308, 6.761], [7.355, 5.372, 12.001], [3.632, 4.993, 7.467], [3.628, 3.132, 5.434], [0.905, 7.843, 10.615], [2.912, 3.108, 13.296], [9.997, 9.784, 13.231], [2.937, 8.96, 14.881], [1.202, 9.896, 5.827], [1.726, 8.403, 5.347], [9.767, 2.151, 12.499], [1.096, 9.805, 7.431], [4.09, 7.516, 8.51], [7.354, 10.024, 5.348], [10.472, 2.779, 11.18], [2.329, 3.118, 10.167], [0.804, 2.814, 9.784], [10.402, 6.494, 5.614], [4.663, 9.831, 23.97], [9.92, 9.826, 23.982], [5.809, 1.078, 24.404], [0.979, 7.902, 18.685], [2.224, 4.577, 20.786], [0.883, 2.826, 22.586], [10.067, 1.241, 20.242], [6.135, 6.33, 22.585], [5.806, 4.581, 24.4], [2.458, 5.84, 18.566], [4.659, 6.327, 23.97], [8.665, 2.826, 22.4], [6.376, 0.939, 18.84], [2.001, 1.078, 22.868], [7.535, 4.595, 20.772], [1.346, 7.846, 15.438], [8.04, 1.501, 15.522], [9.006, 6.279, 20.363], [0.886, 9.828, 22.587], [8.661, 6.33, 22.399], [4.841, 1.372, 20.03], [10.044, 7.95, 20.425], [4.704, 4.414, 20.151], [1.995, 8.077, 22.864], [6.341, 4.711, 19.062], [3.453, 2.755, 20.329], [7.562, 8.154, 20.699], [3.369, 1.083, 24.343], [0.988, 1.156, 18.629], [0.562, 8.072, 24.398], [3.65, 6.356, 20.227], [5.805, 8.078, 24.401], [7.312, 2.861, 18.762], [7.575, 1.072, 20.732], [8.624, 1.078, 24.361], [6.309, 8.043, 19.106], [4.66, 2.827, 23.972], [4.859, 8.0, 20.554], [3.408, 6.324, 22.381], [10.328, 6.14, 18.547], [1.997, 4.576, 22.865], [3.414, 9.839, 22.383], [10.186, 3.075, 18.346], [6.14, 9.831, 22.591], [8.816, 2.806, 20.232], [7.688, 6.289, 18.799], [3.366, 4.579, 24.339], [9.917, 2.824, 23.982], [0.88, 6.325, 22.582], [5.084, 7.147, 15.663], [8.62, 8.079, 24.356], [7.251, 4.579, 22.882], [0.562, 4.575, 24.4], [5.905, 4.692, 17.182], [3.413, 2.826, 22.382], [0.546, 8.8, 13.876], [3.366, 8.08, 24.333], [2.224, 1.133, 20.73], [9.137, 9.859, 20.314], [2.608, 6.265, 15.017], [9.915, 6.324, 23.981], [10.511, 0.832, 16.876], [8.619, 4.577, 24.356], [8.669, 9.836, 22.4], [1.003, 4.486, 19.127], [0.567, 1.075, 24.403], [10.807, 9.755, 19.043], [7.255, 1.079, 22.885], [5.263, 9.65, 18.537], [6.14, 2.828, 22.592], [7.25, 8.079, 22.882], [2.252, 7.933, 20.373], [10.05, 4.504, 20.56], [2.692, 10.696, 18.177], [6.38, 3.078, 15.95], [8.701, 9.836, 14.199], [8.436, 4.359, 16.0], [8.518, 5.144, 13.965], [1.482, 4.876, 13.766], [5.674, 1.277, 17.049], [9.949, 2.73, 15.958], [5.364, 3.482, 11.515], [5.066, 6.474, 18.674], [4.002, 7.536, 13.674], [10.218, 8.207, 16.781], [9.442, 9.166, 11.823], [10.422, 6.039, 14.886], [6.625, 3.81, 13.845], [3.6, 9.876, 20.095], [7.215, 8.139, 17.0], [8.85, 6.432, 16.783], [2.344, 8.076, 17.248], [3.965, 10.145, 16.469], [3.712, 2.241, 11.486], [6.99, 0.537, 13.652], [4.162, 3.759, 15.587], [8.248, 1.695, 12.385], [4.986, 5.778, 12.937], [7.964, 10.046, 18.644], [3.925, 5.668, 16.758], [1.603, 3.266, 15.468], [8.825, 10.038, 16.494]]}, "notes_on_the_results": {"known_limit": "Where our DFT code holds a lanthanide's 4f shell in the core, it uses pslibrary's PAW files with an added f projector. That projector was set by agreement with VASP, so a repeat in VASP isn't wholly independent. "}, "run_times": ["melt and quench of 2 cells with the learned potential PET-MAD, 64 runs (174 atoms): 2,479 to 5,408 s each on 4 vCPUs (AMD EPYC, Intel Xeon).", "r²SCAN relaxation in our DFT code, 127 runs (174 atoms): 151 to 1,354 s each on 16 vCPUs (AMD EPYC, Intel Xeon).", "HSE06 single point in our DFT code, 4 runs (174 atoms): 646 to 1,273 s each on 16 vCPUs (AMD EPYC, Intel Xeon)."]}